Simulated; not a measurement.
{"formula": "Sm3Au3Sb4", "space_group": "I-43d", "property": "refractive index and optical absorption", "method": {"name": "r²SCAN+rVV10 by independent particles, moved to HSE06's gap, without excitons, local fields, phonons or spin–orbit coupling", "program": "our DFT code", "known_error": "We have no test with 4f electrons held in the core, and in our tests on 54 other crystals with direct gaps over 1.2 eV, it missed the refractive index measured below the gap by 3% on average."}, "notes": ["If p, d or f levels of Au and Sb form a band edge, spin–orbit coupling mixes them, which can brighten a weak or forbidden transition, though not one that parity forbids. The 4f electrons of Sm are held in the core, so every transition from or to them is missing, and the real crystal can absorb light below these onsets.", "The onsets share the error of HSE06's gap. In our tests on six semiconductors with 4f electrons in the core, HSE06's gap was narrower than the measured one, mostly an edge of absorption, by 0.35 eV on average and by up to 0.6.", "The remaining notes are on the crystal's structure and ground state.", "Sm is calculated as trivalent, with its 4f electrons held in the core, so their moment and levels are left out. Its PAW file is pslibrary's, regenerated with an added f projector that was set by agreement with VASP.", "Sm's empty 4f level may really lie below the conduction band, and narrow the gap.", "Without spin–orbit coupling, a narrow gap in r²SCAN+rVV10 of a compound of Sb, Te, Hg or Tl can be too wide as well as too narrow.", "The ground state's values with spin–orbit coupling are our DFT code's without it, plus the changes that VASP finds in r²SCAN, since our DFT code can't add it with our PAW files that hold 4f electrons in the core."], "caution": "Some of these results are doubtful; see the notes after them.", "structure": {"cell": {"a": 9.947}, "sites": [["Sm", "12a", 0.375, 0, 0.25], ["Au", "12b", 0.875, 0, 0.25], ["Sb", "16c", 0.0866, 0.0866, 0.0866]], "relaxed_in": "r²SCAN+rVV10", "starting_structure": "a calculated one from the Materials Project"}, "values": {"refractive_index_at_long_wavelengths": 4.61, "electronic_permittivity": 21.2, "refractive_index_at_589_nm": 4.97, "abbe_number": null, "onset_of_direct_absorption_at_1_per_μm_eV": 1.22, "onset_above_band_gap_eV": 0.31, "onset_of_direct_absorption_at_10_per_μm_eV": 1.6, "direct_absorption_at_589_nm_per_μm": 80, "efficiency_of_an_ideal_solar_cell_0.5_μm_thick_by_direct_absorption_percent": 22.7}, "ground_state": {"method": "r²SCAN+rVV10", "program": "our DFT code", "energy_above_hull_meV_per_atom": 0, "magnetic_order_without_4f_moments": "none"}, "notes_on_the_results": {"notes": ["Every transition is moved up by 0.20 eV, which makes the least direct gap 1.09 eV, as in HSE06. The band gap in HSE06 is 0.91 eV, and without phonons nothing is absorbed between the two.", "The transition across r²SCAN+rVV10's least direct gap, at Γ, is weak: its Kane energy 2|p|²/m is 0.07 eV, as a mean over polarisations. Several states lie at each end, and the Kane energy is summed over those at one end. The first transition at that point whose mean Kane energy is 1 eV or more lies 0.44 eV higher.", "Up to 8 eV, the mean ε₂, smoothed by 0.1 eV, has peaks of 36 at 2.0 eV and 5.4 at 6.7 eV.", "Light of 589 nm lies above the direct gap, so the index there is the real part of a complex one, which we haven't tested and which can change fast with the wavelength. The index doesn't rise from 656 nm to 486, where it is 6.33 and 4.48, so it has no Abbe number.", "Sunlight (AM1.5G) offers 52.1 mA/cm² above the band gap of 0.91 eV, of which a film 500 nm thick on a mirror, with no reflection at its front, absorbs 40.0 by direct transitions. With only the radiative loss of a perfect absorber with that gap, a film's efficiency would be 22.7%.", "Spin–orbit coupling, which is left out, narrows the least direct gap by an estimated 0.13 eV, and may move the onsets by as much."]}, "run_times": {"this_property": ["Our DFT code, HSE06 single point with band energies (20 atoms, 32 k-points, bands at 1 k-point): 3.6 min on 16 vCPUs (AMD EPYC).", "Our DFT code, r²SCAN+rVV10 single point with independent-particle optics (20 atoms, 4×4×4 k-mesh, 270 bands, k·p interpolation between the k-points): 2.0 min on 4 vCPUs (AMD EPYC).", "Our DFT code, r²SCAN+rVV10 single point with independent-particle optics (20 atoms, 4×4×4 k-mesh, 1 k-point for the optics, 60 empty bands): 56 s on 4 vCPUs (AMD EPYC).", "Together these used 70 vCPU-minutes."]}}